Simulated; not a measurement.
{"formula": "MgTiO(BO3)", "space_group": "Pmc2_1", "property": "magnetic ground state among collinear orders", "method": {"name": "r²SCAN+U (U = 1.4 eV on Ti)", "program": "dft", "known_error": "On oxides and halides with a U in our tests, it told rightly whether a magnet has a net moment or is an antiferromagnet in 158 of 184, missed measured ordered moments by 0.3 μB on average, and gave an order to 10 of 11 that really have none. Its competing phases and elements may have used any of our builds. Put on one zero, their energies agreed within 0.13 meV per atom in nine of ten, but about one magnetic run in fifty ended in another state."}, "notes": ["The moments are spins alone, and a site's is that within a sphere whose radius is about 0.4 of its atom's shortest bond.", "A label such as Ti1 counts that element's sites, in the structure's order.", "A U can give moments to a compound with one d electron that really has none, as it does the metal SrVO₃, and VO₂, whose ions really pair."], "caution": "Some of these results are doubtful; see the notes after them.", "structure": {"cell": {"a": 3.151, "b": 9.43, "c": 9.321}, "sites": [["Mg", "2a", 0, 0.0544, 0], ["Mg", "2a", 0, 0.3181, 0.4773], ["Ti", "2b", 0.5, 0.1788, 0.7178], ["Ti", "2b", 0.5, 0.4482, 0.2009], ["B", "2a", 0, 0.371, 0.9312], ["B", "2b", 0.5, 0.1293, 0.2638], ["O", "2a", 0, 0.1373, 0.6002], ["O", "2a", 0, 0.2398, 0.8669], ["O", "2a", 0, 0.3818, 0.077], ["O", "2a", 0, 0.495, 0.8511], ["O", "2b", 0.5, 0.0067, 0.3476], ["O", "2b", 0.5, 0.1202, 0.1195], ["O", "2b", 0.5, 0.2619, 0.3327], ["O", "2b", 0.5, 0.3729, 0.6123]], "relaxed_in": "r²SCAN+U (U = 1.4 eV on Ti)", "starting_structure": "a calculated one from the Alexandria database"}, "values": {"magnetic_order": "antiferromagnetic", "kind_of_order_is_decided_in_this_method": true, "net_moment_μB_per_formula_unit": 0.0, "site_moments_μB": {"Ti1": [0.69, -0.69], "Ti2": [0.66, -0.66]}, "list_of_orders": [{"order": "the ground state's order (spins opposed in all of the Ti1–Ti1 pairs at 3.17 Å, none of the Ti1–Ti2 pairs at 3.52 Å, all of the Ti2–Ti2 pairs at 4.75 Å, all of the Ti1–Ti2 pairs at 5.16 Å and all of the Ti1–Ti1 pairs at 5.74 Å)", "energy_meV_per_magnetic_atom": -21}, {"order": "spins opposed in all of the Ti1–Ti1 pairs at 3.17 Å, none of the Ti1–Ti2 pairs at 3.52 Å, none of the Ti2–Ti2 pairs at 4.75 Å, none of the Ti1–Ti2 pairs at 5.16 Å and none of the Ti1–Ti1 pairs at 5.74 Å", "energy_meV_per_magnetic_atom": -21}, {"order": "spins opposed in all of the Ti1–Ti1 pairs at 3.17 Å, none of the Ti1–Ti2 pairs at 3.52 Å, all of the Ti2–Ti2 pairs at 4.75 Å, all of the Ti1–Ti2 pairs at 5.16 Å and none of the Ti1–Ti1 pairs at 5.74 Å", "energy_meV_per_magnetic_atom": -21}, {"order": "parallel spins", "energy_meV_per_magnetic_atom": 0}]}, "ground_state": {"method": "r²SCAN+U", "program": "dft", "energy_above_hull_meV_per_atom": 0}, "notes_on_the_results": {"notes": ["By their coarse meshes of k-points, the list's energies can be several meV off.", "Spins are opposed in all of the Ti1–Ti1 pairs at 3.15 Å and in all of the Ti2–Ti2 pairs at 3.15 Å. The spins form alternating (102) layers, 2.6 Å apart.", "This is the lowest state found from 21 collinear starts. The list's distances and energies, per Ti, are from rougher runs with fewer k-points, on the structure relaxed from parallel spins. With the two compared states relaxed and with the full k-points, this state lies 23 meV per Ti below parallel spins. The list leaves out further states, from −21 up.", "The electrons with a U may settle in several states, and this is the lowest that a search found in this cell."]}}